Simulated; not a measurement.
{"series": "CHCHCCHC* + O* → CCHCCHC* + OH*, on the clean faces of conductors", "what_changes": "the face", "about": "These values are gathered from the members' own records, and the series may have further members that aren't given here. A pair of members is compared in the methods that have both. The methods disagree on it if two put it in opposite orders, each by more than any stated margin, and it's otherwise too close to tell if one is within that margin. Signs are counted likewise. A percentage is null where the mean size is within the margin. Agreement between methods doesn't show that they're right.", "quantities": [{"quantity": "the reaction's energy, in eV", "methods_and_checks": ["Plane-wave PAW DFT. rev-vdW-DF2 made the structures and vibrations, from starts that learned potentials proposed, and r²SCAN+rVV10, optB88-vdW and RPBE are single points on those structures. optB88-vdW is close kin to rev-vdW-DF2, so their agreement shows little, and RPBE has no dispersion, so it binds large fragments too weakly. A star marks what is adsorbed. Each fragment is alone in its cell on a clean face, where a film that grows is crowded and rough. Energies are electronic, with no zero-point energy unless they say so. Against 9 binding energies of H, O and small molecules on Ru, Rh and Ir, derived from measurements, the mean absolute error was 0.33 eV (29% of the mean size) in rev-vdW-DF2, 0.49 (43%) in r²SCAN+rVV10, 0.33 (29%) in optB88-vdW and 0.29 (25%) in RPBE. In rev-vdW-DF2, all of them were too strong. RPBE's error is mostly that of NH₃ and two alkanes, which it binds too weakly or not at all. In rev-vdW-DF2, 7 differences between them of over 0.2 eV (0.61 on average) were 25% off, and 100% had the right sign. So rev-vdW-DF2 missed our pass mark (0.2 eV and 25%, with differences under 50% off and 85% right in sign). Trends between faces are barely tested. No measured case had a halogen, a precursor or a large ligand, or was on Mo or a compound."], "members": [{"member": "Ni(111)", "rev-vdW-DF2": 0.34, "r²SCAN+rVV10": 0.23, "optB88-vdW": 0.35, "RPBE": 0.38}, {"member": "Rh(111)", "rev-vdW-DF2": 0.59, "r²SCAN+rVV10": 0.55, "optB88-vdW": 0.63, "RPBE": 0.64}], "agreement": {"margin": 0.05, "all methods but RPBE": {"on_each_member's_sign": {"agree": 2, "disagree": 0}, "on_each_pair's_order": {"agree": 1, "disagree": 0}}, "all methods": {"on_each_member's_sign": {"agree": 2, "disagree": 0}, "on_each_pair's_order": {"agree": 1, "disagree": 0}}, "r²SCAN+rVV10 against rev-vdW-DF2": {"on_each_member's_sign": {"agree": 2, "disagree": 0}, "on_each_pair's_order": {"agree": 1, "disagree": 0}, "mean_difference": -0.075, "mean_absolute_difference_as_percent_of_the_mean_size": 16.1, "mean_absolute_difference_in_changes_between_members_as_percent_of_their_mean_size": 28.0}, "optB88-vdW against rev-vdW-DF2": {"on_each_member's_sign": {"agree": 2, "disagree": 0}, "on_each_pair's_order": {"agree": 1, "disagree": 0}, "mean_difference": 0.025, "mean_absolute_difference_as_percent_of_the_mean_size": 5.4, "mean_absolute_difference_in_changes_between_members_as_percent_of_their_mean_size": 12.0}, "RPBE against rev-vdW-DF2": {"on_each_member's_sign": {"agree": 2, "disagree": 0}, "on_each_pair's_order": {"agree": 1, "disagree": 0}, "mean_difference": 0.045, "mean_absolute_difference_as_percent_of_the_mean_size": 9.7, "mean_absolute_difference_in_changes_between_members_as_percent_of_their_mean_size": 4.0}}}, {"quantity": "the barrier, as the rise from the reactants to the highest of them, the top and the products, in eV", "methods_and_checks": ["Plane-wave PAW DFT. rev-vdW-DF2 made the structures and vibrations, from starts that learned potentials proposed, and r²SCAN+rVV10, optB88-vdW and RPBE are single points on those structures. optB88-vdW is close kin to rev-vdW-DF2, so their agreement shows little, and RPBE has no dispersion, so it binds large fragments too weakly. A star marks what is adsorbed. Each fragment is alone in its cell on a clean face, where a film that grows is crowded and rough. Energies are electronic, with no zero-point energy unless they say so. Against 15 barriers of small molecules on Ru, Rh, Ir and NiAl, derived from measurements (three are those of functionals that match molecular beams, one of them RPBE), the mean absolute error was 0.41 eV (46% of the mean size) in rev-vdW-DF2, 0.50 (55%) in r²SCAN+rVV10, 0.35 (39%) in optB88-vdW and 0.16 (18%) in RPBE. On average rev-vdW-DF2 put the 7 from the gas 0.56 eV (77%) too low, the 5 splittings on the surface 0.29 eV (31%) too low and the 3 recombinations 0.28 eV (22%) too high. In rev-vdW-DF2, 29 differences between them of over 0.2 eV (0.87 on average) were 58% off, and 86% had the right sign. So rev-vdW-DF2 missed our pass mark (0.2 eV and 25%, with differences under 50% off and 85% right in sign). RPBE met it. Trends between faces are barely tested. No measured case had a halogen, a precursor or a large ligand, or was on Mo or a silicide."], "members": [{"member": "Ni(111)", "rev-vdW-DF2": 1.55, "r²SCAN+rVV10": 1.51, "optB88-vdW": 1.61, "RPBE": 1.61}, {"member": "Rh(111)", "rev-vdW-DF2": 1.69, "r²SCAN+rVV10": 1.81, "optB88-vdW": 1.75, "RPBE": 1.75}], "agreement": {"margin": 0.05, "all methods but RPBE": {"on_each_member's_sign": {"agree": 2, "disagree": 0}, "on_each_pair's_order": {"agree": 1, "disagree": 0}}, "all methods": {"on_each_member's_sign": {"agree": 2, "disagree": 0}, "on_each_pair's_order": {"agree": 1, "disagree": 0}}, "r²SCAN+rVV10 against rev-vdW-DF2": {"on_each_member's_sign": {"agree": 2, "disagree": 0}, "on_each_pair's_order": {"agree": 1, "disagree": 0}, "mean_difference": 0.04, "mean_absolute_difference_as_percent_of_the_mean_size": 4.9, "mean_absolute_difference_in_changes_between_members_as_percent_of_their_mean_size": 114.3}, "optB88-vdW against rev-vdW-DF2": {"on_each_member's_sign": {"agree": 2, "disagree": 0}, "on_each_pair's_order": {"agree": 1, "disagree": 0}, "mean_difference": 0.06, "mean_absolute_difference_as_percent_of_the_mean_size": 3.7, "mean_absolute_difference_in_changes_between_members_as_percent_of_their_mean_size": 0.0}, "RPBE against rev-vdW-DF2": {"on_each_member's_sign": {"agree": 2, "disagree": 0}, "on_each_pair's_order": {"agree": 1, "disagree": 0}, "mean_difference": 0.06, "mean_absolute_difference_as_percent_of_the_mean_size": 3.7, "mean_absolute_difference_in_changes_between_members_as_percent_of_their_mean_size": 0.0}}}]}